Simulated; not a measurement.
{"material": "amorphous HfSiO₄", "defect": "H in place of O", "method": "These results are calculated by density functional theory, in the hybrid HSE06 unless a key names another functional. The film is modelled by 6 periodic cells, with no surface, which were chosen from 8 for a low energy, a wide gap and few dangling bonds. First the learned potential PET-MAD-S 1.6 quenched them from the melt at about 70 K/ps, with springs to keep hot anions from pairing. r²SCAN then aged each by keeping whichever of over 100 local disturbances lowered it, and r²SCAN+rVV10 relaxed it to zero stress. Plain r²SCAN then relaxed its atoms once more. Each site is a random O atom of a cell. The film only relaxes about the defect, and isn't melted or annealed with it, so an impurity that was there during growth may be bonded otherwise. Our plane-wave PAW DFT code relaxed each charge at fixed volume and spin, first in r²SCAN (500 eV) from distorted starts and from the neighbouring charges' structures, and then in HSE06 (450 eV) from the best of those, at Γ. Spin–orbit coupling and zero-point motion are left out. Charged cells have Kumagai and Oba's correction, and vertical levels that of Gake et al., both in our own code, with the film's dielectric constants from perturbation theory in r²SCAN, at Γ in one to three of its cells.", "known_error": "In our tests, mostly on vacancies, H and main-group guests in oxides and nitrides, a site's thermodynamic level in HSE06 moved by 0.05 eV in VASP at the same structures (root mean square), by 0.2 in a cell four times as large, and by 0.2 with 60% more starts, which moved a mean of six sites by 0.1. Most hardly moved, and a few by 1 eV or more. Those starts moved HSE06's vertical levels by 0.4 eV, and formation energies in both HSE06 and r²SCAN by 0.2, apart from two sites in Si₃N₄. Where we compared them, HSE06's gaps of such cells lay from about 1.5 eV under measured ones (SiO₂ and AlN) to about 1 over (Nb₂O₅), so whether a level near an edge is in a real film's gap isn't settled.", "check_against_measurements": "In HSE06, eleven vertical levels in amorphous oxides were 0.9 eV from measured absorption, photoemission and detrapping energies (root mean square), which misses our bar of 0.6, though an absorption also has the attraction that these leave out. The error in a change was 1.2 eV, against 2.1 for predicting none. HSE06's thermodynamic levels in two silicate glasses failed against redox potentials in melts: under 80% of pairs were in order, and changes were worse than predicting none. A melt compensates each charge and these cells don't, and the errors follow the defect's charge, by about 1 eV for each unit.", "definitions": "A level is the Fermi level at which two relaxed charges are equal in energy, whatever barrier lies between them. A vertical level keeps the atoms of its first charge, and has no attraction between electron and hole. Each method's edges are its own highest filled and lowest empty levels of the same cell with nothing added. They can be tail states, and they and the film's own traps can lie on the miscoordinated atoms that a fast quench leaves. U is the level at which a charge gains an electron less that at which it loses one. It is given only at sites where every carrier is on or beside the defect, so its mean needn't be the difference of the mean levels. A carrier counts as spread if under about half of it lies in a sphere of 15 atoms' volume. So small a cell can't hold a shallow, hydrogen-like state. A state with no unpaired electron is spin-restricted. Each method has its own state of each charge, which is the lowest that it found, except that one with a spread carrier has to be 0.7 eV lower to count, and one with a carrier trapped elsewhere 0.5 eV. Charges that weren't tried can be lower, as the film itself can trap further carriers. A bond is any contact within 0.45 Å of the covalent radii's sum that no third atom bridges at over 80°. Formation energies have the Fermi level at the method's own valence edge, and exchange atoms with H₂ molecules and O₂ molecules. They leave out what the glass itself gained, where undoing the defect shows a gain. An atom's spin or share is that in its Voronoi cell.", "charges_tried": ["+1", "0", "−1"], "site": "2 of 6", "place_angstrom": [7.17, 4.47, 9.86], "bonds_of_the_O_that_was_there_in_r2scan": "Si at 1.59, Hf at 2.02, Hf at 2.71 Å", "the_host_cells_atoms_by_number_of_bonds_in_r2scan": {"Hf": {"5": 3, "6": 8, "7": 5, "8": 2}, "O": {"2": 35, "3": 32, "4": 5}, "Si": {"4": 18}}, "structure_before_relaxing_made_from_the_r2scan_host": {"lattice_angstrom": [[11.216, -0.168, -0.146], [-0.168, 11.274, -0.493], [-0.139, -0.49, 11.715]], "positions_angstrom": {"Hf1": [1.93, 1.25, 8.39], "Hf2": [2.91, 9.06, 1.54], "Hf3": [10.09, 8.39, 4.92], "Hf4": [0.16, 4.84, 1.02], "Hf5": [9.53, 5.81, 10.0], "Hf6": [2.87, 10.13, 9.76], "Hf7": [6.29, 4.38, 2.33], "Hf8": [3.73, 6.86, 9.02], "Hf9": [10.75, 9.46, 1.72], "Hf10": [5.75, 0.67, 1.84], "Hf11": [1.45, 8.65, 7.02], "Hf12": [9.83, 2.53, 3.53], "Hf13": [9.43, 9.12, 8.58], "Hf14": [6.83, 5.53, 8.17], "Hf15": [1.08, 7.36, 10.75], "Hf16": [6.08, 7.21, 0.32], "Hf17": [0.97, 0.13, 5.03], "Hf18": [6.47, 8.53, 9.3], "O19": [9.74, 5.62, 2.14], "O20": [7.27, 0.01, 6.18], "O21": [1.06, 9.47, 5.3], "O22": [1.35, 10.7, 2.19], "O23": [5.61, 6.73, 10.04], "O24": [9.31, 8.12, 2.23], "O25": [11.22, 6.27, -0.28], "O26": [7.49, 9.39, 7.6], "O27": [4.58, 8.04, 1.12], "O28": [2.6, 1.83, 1.89], "O29": [9.45, 2.21, 8.17], "O30": [4.78, 4.81, 3.42], "O31": [7.71, 4.03, 3.76], "O32": [6.89, 4.81, 6.34], "O33": [3.09, 2.79, 7.92], "O34": [0.94, 1.02, 6.74], "O35": [7.64, 3.45, 0.33], "O36": [2.51, 5.75, 4.5], "O37": [10.19, -0.3, 8.95], "O38": [7.93, 9.89, 9.94], "O39": [8.47, 1.25, 4.09], "O40": [9.7, 3.88, 11.03], "O41": [3.83, 0.64, 9.33], "O42": [7.16, 6.43, 2.04], "O43": [5.62, 9.14, 5.75], "O44": [0.48, 1.97, 9.48], "O45": [6.55, 2.37, 5.43], "O46": [9.89, 2.95, 1.48], "O47": [4.76, 4.96, 8.35], "O48": [11.25, 4.01, 7.08], "O49": [0.69, 6.78, 6.68], "O50": [2.0, 0.77, -0.49], "O51": [8.05, 7.11, 8.97], "O52": [5.71, 2.35, 10.27], "O53": [11.26, 1.35, 3.76], "O54": [1.95, -0.84, 8.53], "O55": [7.51, 0.28, 1.08], "O56": [3.42, 7.96, 6.87], "O57": [9.55, 10.2, 0.39], "O58": [0.28, 7.05, 3.86], "O59": [8.51, 6.8, -0.02], "O60": [8.97, 4.82, 8.13], "O61": [2.76, 0.8, 4.42], "O62": [4.92, 6.66, 5.15], "O63": [4.0, 4.26, 5.93], "O64": [10.4, 7.92, 9.88], "O65": [4.52, 8.95, 9.31], "O66": [2.79, 6.28, 10.58], "O67": [2.41, 8.95, 11.32], "O68": [0.91, 8.43, 1.08], "O69": [9.02, 3.35, 5.86], "O70": [3.8, 10.9, 1.83], "O71": [0.2, 5.91, 9.16], "O72": [5.77, 7.29, 7.58], "O73": [6.1, 0.27, 3.76], "O74": [1.98, 8.13, 9.0], "O75": [10.45, 9.96, 3.64], "O76": [1.57, 5.7, 2.08], "O77": [9.32, 1.36, 10.7], "O78": [4.89, 0.57, -0.14], "O79": [2.42, 5.34, 7.86], "O80": [9.3, 6.49, 4.73], "O81": [10.82, 4.25, 3.93], "O82": [3.54, 2.85, -0.38], "O83": [6.97, 9.04, -0.13], "O84": [8.25, 8.99, 5.14], "O85": [5.72, 2.57, 1.97], "O86": [-0.79, 8.85, 7.06], "O87": [5.74, 5.06, 0.31], "O88": [2.63, 7.98, 3.17], "O89": [1.11, 3.29, 0.37], "Si90": [7.08, 0.92, 4.85], "Si91": [2.23, 2.15, 0.32], "Si92": [10.29, 5.73, 3.76], "Si93": [9.19, 3.06, 0.0], "Si94": [7.47, 3.69, 5.36], "Si95": [4.91, 7.8, 6.26], "Si96": [8.21, -0.95, 0.35], "Si97": [8.7, 6.79, 1.59], "Si98": [3.6, 4.21, 7.48], "Si99": [6.42, 3.61, 10.97], "Si100": [4.05, 5.35, 4.75], "Si101": [7.13, 9.71, 6.02], "Si102": [10.17, 1.27, 9.29], "Si103": [1.81, 6.64, 3.36], "Si104": [4.61, 1.87, -1.09], "Si105": [2.7, 0.56, 2.85], "Si106": [0.77, 5.55, 7.69], "Si107": [9.69, 3.58, 7.34], "H108": [7.17, 4.47, 9.86]}}, "gap_in_hse06_ev": 6.01, "gap_in_r2scan_ev": 4.84, "levels": [{"charges": "+1/0", "above_valence_edge_in_hse06_ev": 4.64, "below_conduction_edge_in_hse06_ev": 1.37, "above_valence_edge_in_r2scan_ev": 3.78}, {"charges": "0/−1", "above_valence_edge_in_hse06_ev": 3.66, "below_conduction_edge_in_hse06_ev": 2.35, "above_valence_edge_in_r2scan_ev": 2.9}, {"charges": "+1/−1", "above_valence_edge_in_hse06_ev": 4.15, "below_conduction_edge_in_hse06_ev": 1.86, "above_valence_edge_in_r2scan_ev": 3.34}], "vertical_levels": [{"from_charge": "+1", "to_charge": "0", "above_valence_edge_in_hse06_ev": 5.67, "below_conduction_edge_in_hse06_ev": 0.34}, {"from_charge": "0", "to_charge": "+1", "above_valence_edge_in_hse06_ev": 3.45, "below_conduction_edge_in_hse06_ev": 2.56}, {"from_charge": "0", "to_charge": "−1", "above_valence_edge_in_hse06_ev": 6.17, "below_conduction_edge_in_hse06_ev": -0.16, "notes_on_hse06": ["Here it lies within the conduction band."]}, {"from_charge": "−1", "to_charge": "0", "above_valence_edge_in_hse06_ev": 1.88, "below_conduction_edge_in_hse06_ev": 4.13}], "u_by_charge_in_hse06_ev": {"0": -0.98}, "states_in_hse06": [{"charge": "+1", "unpaired_electrons": 0, "lowest_of_the_charges_tried_at_fermi_levels": "below 4.15 eV", "formation_energy_in_hse06_ev": 1.67, "formation_energy_in_r2scan_ev": 2.65, "correction_included_in_hse06_ev": 0.13, "bonds_of_the_added_H": "Si at 1.50, Hf at 2.18 Å", "unpaired_electrons_tried_in_either_method": [0], "starts": {"HSE06": 1, "r²SCAN": 7}, "largest_force_ev_per_angstrom": 0.014, "relaxed_positions_of_atoms_that_moved_over_0.15_angstrom": {"O60": [8.8, 4.71, 8.33], "H108": [7.02, 4.36, 9.94]}}, {"charge": "0", "unpaired_electrons": 1, "carriers": "on or beside the defect", "formation_energy_in_hse06_ev": 6.31, "formation_energy_in_r2scan_ev": 6.44, "bonds_of_the_added_H": "Si at 1.50, Hf at 2.10 Å", "atoms_with_most_spin": [{"atom": "Hf14", "spin": 0.33, "from_the_added_atom_angstrom": 2.1, "bonds": "O at 2.01, H at 2.10, O at 2.15, O at 2.18, O at 2.19, O at 2.20, O at 2.34 Å"}, {"atom": "Hf5", "spin": 0.2, "from_the_added_atom_angstrom": 2.8, "bonds": "O at 2.13, O at 2.13, O at 2.14, O at 2.18, O at 2.19, O at 2.26, O at 2.27 Å"}, {"atom": "H108", "spin": 0.17}], "unpaired_electrons_tried_in_either_method": [1], "starts": {"HSE06": 2, "r²SCAN": 9}, "largest_force_ev_per_angstrom": 0.031, "relaxed_positions_of_atoms_that_moved_over_0.15_angstrom": {"O51": [8.13, 7.23, 8.93], "O60": [8.89, 4.73, 8.26], "H108": [7.14, 4.36, 9.98]}}, {"charge": "−1", "unpaired_electrons": 0, "carriers": "on or beside the defect", "lowest_of_the_charges_tried_at_fermi_levels": "above 4.15 eV", "formation_energy_in_hse06_ev": 9.97, "formation_energy_in_r2scan_ev": 9.33, "correction_included_in_hse06_ev": 0.21, "bonds_of_the_added_H": "Hf at 1.91, Hf at 1.92 Å", "unpaired_electrons_tried_in_either_method": [0, 2], "starts": {"HSE06": 1, "r²SCAN": 20}, "largest_force_ev_per_angstrom": 0.016, "relaxed_positions_of_atoms_that_moved_over_0.15_angstrom": {"Hf3": [9.83, 8.31, 4.86], "Hf14": [6.84, 5.41, 8.48], "O21": [1.62, 9.67, 5.34], "O24": [9.35, 8.11, 2.52], "O32": [6.86, 4.75, 6.53], "O35": [7.59, 3.59, 0.19], "O51": [8.16, 7.24, 8.92], "O57": [9.5, 10.12, 0.54], "O59": [8.7, 7.06, 0.12], "O60": [8.9, 4.72, 8.29], "O64": [10.49, 8.03, 9.84], "O75": [10.64, 9.84, 3.81], "O84": [8.04, 8.95, 5.1], "O86": [-0.78, 8.94, 6.89], "Si99": [6.36, 3.71, 10.7], "H108": [7.74, 5.3, 10.17]}}]}